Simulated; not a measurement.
{"formula": "SiTeS", "space_group": "P2_1/c", "property": "effective masses", "method": {"name": "r²SCAN+rVV10 without spin–orbit coupling or phonons, as the bare bands' conductivity masses, averaged over each edge's carriers at 300 K", "program": "The DFT code and BoltzTraP2 26.3.1", "known_error": "In our tests against HSE06 with spin–orbit coupling, r²SCAN's mean masses were 8% off for the electrons of 12 semiconductors and 13% off for the holes of nine, which were mostly too light."}, "notes": ["The layers lie in the bc plane.", "A carrier's mass is the harmonic mean over directions.", "The distance to the next band is the least at one k-point, among the states within 0.1 eV of the edge.", "Spin–orbit coupling on its heavy atoms can change the masses markedly.", "Coordinates of k are in the reciprocal axes of the conventional cell.", "The remaining notes are on the crystal's structure and ground state.", "The gap in r²SCAN+rVV10 is typically 20 to 30% too narrow, by our tests."], "caution": "Some of these results are doubtful; see the notes after them.", "values": {"electron_mass_mₑ": 0.7, "electron_masses_by_direction_mₑ": {"at 3° from c": 0.42, "along b": 0.62, "at 3° from the normal to the bc plane": 3.0}, "electron_mass_within_layers_mₑ": 0.5, "electron_density_of_states_mass_mₑ": 2.2, "effective_density_of_conduction_states_at_300_K_per_cm3": 8.1e+19, "conduction_bottom_at": "near k = (0.22, 0, −0.53)", "distance_to_the_next_conduction_band_eV": 0.0, "hole_mass_mₑ": 2.0, "hole_masses_by_direction_mₑ": {"at 7° from the normal to the bc plane": 1.5, "along b": 2.0, "at 7° from c": 2.6}, "hole_mass_within_layers_mₑ": 2.3, "hole_density_of_states_mass_mₑ": 4.7, "effective_density_of_valence_states_at_300_K_per_cm3": 2.6e+20, "valence_top_at": "near k = (0.1, 0.3, −0.2)", "distance_to_the_next_valence_band_eV": 0.0}, "structure": {"cell": {"a": 7.453, "b": 7.689, "c": 6.668, "beta": 113.81}, "sites": [["Si", "4e", 0.1302, 0.1245, 0.1345], ["Te", "4e", 0.2852, 0.1142, 0.5475], ["S", "4e", 0.1845, 0.6217, 0.5176]], "relaxed_in": "r²SCAN+rVV10", "starting_structure": "a calculated one, made by putting other elements into a structure from the Materials Project or the Crystallography Open Database and relaxing it with the learned potential PET-OMat"}, "ground_state": {"method": "r²SCAN+rVV10", "program": "dft", "energy_above_hull_meV_per_atom": 28, "magnetic_order": "none"}, "notes_on_the_results": {"notes": ["HSE06 puts the conduction bottom near k = (0.33, 0, −0.5), so the electrons' masses may differ from these.", "The remaining notes are on the crystal's structure and ground state.", "The crystal's relaxation moved far from the starting structure."]}, "run_times": {"this_property": ["r²SCAN+rVV10 single point with band energies, 6 runs (12 atoms, 36 k-points): from 13 s (bands at 52 k-points) to 38 s (bands at 320 k-points) on 16 vCPUs, summing to 2.9 min.", "r²SCAN+rVV10 single point with band energies (12 atoms, 36 k-points, bands at 2 k-points): 17 s on 4 vCPUs (AMD EPYC).", "BoltzTraP2, band interpolation and Boltzmann transport (12 atoms, 8 bands, 796 irreducible k-points): 25 s on 4 vCPUs (Intel Xeon).", "Together these used 49 vCPU-minutes."]}}